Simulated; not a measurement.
{"title": "Cl* + H* → HCl(g), at neighbouring atoms of two dimers in one row (Si–Cl and Si–H) on otherwise H-covered Si(001)-2×1, strained by −3.0% in its plane", "sort": "recombinative desorption", "process": "epitaxy on Si from the vapour, or its doping, pretreatment or contamination", "equation": "Cl* + H* → HCl(g)", "surface": "H-covered Si(001)-2×1, strained by −3.0% in its plane: rows of dimers, eight to a cell. Each dangling bond bears H, except at the reacting site. The site is neighbouring atoms of two dimers in one row (Si and Si), of which the first bears Cl and the second H. In the equation, * marks a group on the surface.", "series": [{"series": "recombinative desorption, as the strain changes (reaction: Cl* + H* → HCl(g); crystal: Si; face: (001)-2×1; cover of the other sites: H; at neighbouring atoms of two dimers in one row (Si–Cl and Si–H))", "what_changes": "the strain", "here": "strained by −3.0% in its plane"}, {"series": "recombinative desorption, as the reaction changes (crystal: Si; face: (001)-2×1; cover of the other sites: H; site: neighbouring atoms of two dimers in one row; strain: strained by −3.0% in its plane)", "what_changes": "the reaction", "here": "Cl* + H* → HCl(g), at neighbouring atoms of two dimers in one row (Si–Cl and Si–H)"}, {"series": "recombinative desorption, as the site changes (reaction: Cl* + H* → HCl(g); crystal: Si; face: (001)-2×1; cover of the other sites: H; strain: strained by −3.0% in its plane)", "what_changes": "the site", "here": "at neighbouring atoms of two dimers in one row (Si–Cl and Si–H)"}, {"series": "recombinative desorption, as the cover of the other sites changes (reaction: Cl* + H* → HCl(g); crystal: Si; face: (001)-2×1; strain: strained by −3.0% in its plane; at neighbouring atoms of two dimers in one row (Si–Cl and Si–H))", "what_changes": "the cover of the other sites", "here": "H"}, {"series": "recombinative desorption, as the crystal changes (reaction: Cl* + H* → HCl(g); face: (001)-2×1; cover of the other sites: H; site: neighbouring atoms of two dimers in one row; strain: strained by −3.0% in its plane)", "what_changes": "the crystal", "here": "Si, at neighbouring atoms of two dimers in one row (Si–Cl and Si–H)"}], "method": {"slab": "The slab has 7 atomic layers, and was built, before its strain, at the bulk's r²SCAN+rVV10 lattice constants. Its lowest two layers are held, as is the underside's ending of H. The top's reconstruction and cover were chosen, and weren't tested against others. For this record DFT relaxed all but the 64 held atoms of the slab's 160 (Si₁₁₂H₄₇Cl), in a periodic cell of 14.91 by 14.91 Å at 90° (2.22 nm²) that is 25 Å high.", "dft": "Plane-wave PAW DFT in our DFT code, with a cutoff of 510 eV (around which the plane waves fade out), the single k-point (0.25, 0.25), Gaussian smearing of 0.02 eV and a dipole correction. Each gas is one molecule in a box, at the same cutoff. Structures were converged on r²SCAN+rVV10's own forces, to 0.03 eV/Å unless a doubt says otherwise, by our optimiser, in which a learned potential only chooses the next point. Each energy is then a single point with a search for lower electronic states, magnetic ones included. The values in HSE06-D3(BJ), rev-vdW-DF2 and RPBE are such single points on r²SCAN+rVV10's structures, and not those methods' own minima or saddles. RPBE has no dispersion term, so can put a state that dispersion binds, as it does a large adsorbed molecule, far too high.", "search": "Paths were searched with the potential PET-MAD (PET-MAD-S 1.6, learned from r²SCAN without spin), with D3(BJ) added. From 1 choice of reacting atoms it relaxed 109 poses with the bonds half made, tried to climb from 2 of them to saddles, and drove the bonds from 10 other starts, and found 9 paths, repeats included. 2 of the lowest paths were then tried in DFT. The record gives one that runs downhill from the gas if there is one, and otherwise the lowest, preferring those without side reactions. Each saddle has a negative curvature in DFT, and was followed down on both sides. A lower path, or another reaction altogether, may exist.", "clusters": "A value “on a cluster” is the slab's in HSE06-D3(BJ), plus the named method's less HSE06-D3(BJ)'s on H15ClSi9, which is cut from each structure around the reacting atoms, with H on its 12 cut bonds. A gas is its own cluster. Those runs are our DFT code's, all-electron and scalar-relativistic, with the functionals in x2c-TZVPPall with added diffuse functions, and with no counterpoise correction. CCSD(T) is on restricted Hartree–Fock orbitals, with a frozen core and frozen natural orbitals, in x2c-TZVPPall, and MP2 adds the step to x2c-QZVPPall with diffuse functions, without extrapolating. Whatever the cluster leaves out, such as most of a molecule's binding by dispersion, stays the hybrid's. As a test of the cut, the change from r²SCAN+rVV10 to HSE06-D3(BJ) in the barrier differs by 0.03 eV between cluster and slab, or 1% of that value.", "zero_point_terms": "They are harmonic, from the vibrations of 11 atoms at and around the reacting bonds, with all the others held. Each is for r²SCAN+rVV10's own states, and needn't suit a method whose value is between others."}, "known_errors": ["This sort of step missed our check against measurements. Against 6 measured barriers to the desorption of H₂ from Si, Ge and diamond, and of HCl and HBr from Ge, with zero-point terms added and the lowest of our mechanisms for each, r²SCAN+rVV10 was off by 0.33 eV on average (15% of their mean size), and too high in 4. On the same structures the error was 0.34 eV (15%) in HSE06-D3(BJ), 0.43 eV (19%) in rev-vdW-DF2, 0.49 eV (21%) in RPBE. Of 8 differences over 0.3 eV between those cases, r²SCAN+rVV10 had the right sign in 8, and was off by 0.63 eV (39%) on average. Most of the references rest on desorption peaks with an assumed prefactor, and are uncertain by about 15%. The largest misses, on diamond, are each for one mechanism. ", "In 94 random steps of this kind, a second search with two to four times the tries found a path more than 0.1 eV lower, or one with no barrier, in 6, where barriers averaged 1.0 eV. Six slower ones hadn't ended, and neither search can find a mechanism that wasn't among its routes.", "On our structures, mostly of non-metals, VASP's single points repeated 133 of r²SCAN+rVV10's barriers to 0.008 eV on average (1% of their mean size), and 159 reaction energies to 0.012 eV (1%). A finer k-mesh moved such values by under 0.01 eV on average (under 1%), and by 0.17 eV at most.", "Energies are electronic ones, extrapolated to no smearing, with no zero-point, thermal or entropy terms and no spin–orbit coupling. They hold for this slab and coverage, and the slab's size wasn't varied for this case."], "doubts": ["Some of these results are doubtful; see the notes after them."], "reacting_bonds": {"site_and_mechanism": "the two groups join and leave", "bonds_to_form": ["Cl160–H159"], "bonds_to_break": ["Si15–H159"], "bonds_free_to_break_or_stay": ["Si11–Cl160"]}, "outcome": "One saddle was found on the path. The path's largest rise is from the surface before the step to the products apart.", "values": [{"quantity": "barrier", "definition": "The energy of the saddle less that of the surface before the step.", "eV": {"r²SCAN+rVV10": 3.08, "CCSD(T) on a cluster": 3.14, "HSE06-D3(BJ)": 3.02, "rev-vdW-DF2": 2.79, "RPBE": 2.8, "ωB97M-V on a cluster": 3.11}, "agreement": "The slab's 3 methods with dispersion span 0.29 eV, or 9% of r²SCAN+rVV10's value.", "zero_point_term_to_add_eV": {"r²SCAN+rVV10": -0.05}}, {"quantity": "reverse barrier", "definition": "The energy of the saddle less that of the path's end.", "eV": {"r²SCAN+rVV10": 0.0, "CCSD(T) on a cluster": 0.01, "HSE06-D3(BJ)": 0.01, "rev-vdW-DF2": 0.01, "RPBE": 0.0, "ωB97M-V on a cluster": 0.01}, "agreement": "The slab's 3 methods with dispersion span 0.01 eV.", "zero_point_term_to_add_eV": {"r²SCAN+rVV10": -0.01}}, {"quantity": "largest rise", "definition": "Each method's own largest rise from one state to a later one, between the reactants and the products, among the states that it calculated. In r²SCAN+rVV10 it's from the surface before the step to the products apart.", "eV": {"r²SCAN+rVV10": 3.2, "CCSD(T) on a cluster": null, "HSE06-D3(BJ)": 3.2, "rev-vdW-DF2": 3.14, "RPBE": 2.8, "ωB97M-V on a cluster": null}, "agreement": "The slab's 3 methods with dispersion span 0.06 eV, or 2% of r²SCAN+rVV10's value.", "zero_point_term_to_add_eV": {"r²SCAN+rVV10": -0.08}}, {"quantity": "reaction energy", "definition": "The energy of the products apart less that of the surface before the step. It's negative where the step releases energy. The surface after is the lowest of 3 relaxed forms.", "eV": {"r²SCAN+rVV10": 3.2, "CCSD(T) on a cluster": null, "HSE06-D3(BJ)": 3.2, "rev-vdW-DF2": 3.14, "RPBE": 2.78, "ωB97M-V on a cluster": null}, "agreement": "The slab's 3 methods with dispersion agree on the sign, and span 0.06 eV, or 2% of r²SCAN+rVV10's value. RPBE, without dispersion, has the same sign as r²SCAN+rVV10.", "zero_point_term_to_add_eV": {"r²SCAN+rVV10": -0.08}}, {"quantity": "reaction energy before anything leaves", "definition": "The energy of the path's end less that of the surface before the step.", "eV": {"r²SCAN+rVV10": 3.07, "CCSD(T) on a cluster": 3.13, "HSE06-D3(BJ)": 3.01, "rev-vdW-DF2": 2.79, "RPBE": 2.8, "ωB97M-V on a cluster": 3.1}, "agreement": "The slab's 3 methods with dispersion agree on the sign, and span 0.28 eV, or 9% of r²SCAN+rVV10's value. RPBE, without dispersion, has the same sign as r²SCAN+rVV10.", "zero_point_term_to_add_eV": {"r²SCAN+rVV10": -0.04}}, {"quantity": "desorption energy of what leaves", "definition": "The energy of the products apart less that of the path's end. It includes the surface's relaxation afterwards, and no barrier to it was searched for.", "eV": {"r²SCAN+rVV10": 0.13, "CCSD(T) on a cluster": null, "HSE06-D3(BJ)": 0.19, "rev-vdW-DF2": 0.35, "RPBE": -0.02, "ωB97M-V on a cluster": null}, "agreement": "The slab's 3 methods with dispersion agree on the sign, and span 0.22 eV, or 169% of r²SCAN+rVV10's value.", "zero_point_term_to_add_eV": {"r²SCAN+rVV10": -0.03}}], "rate_constants": {"about": "log₁₀ of rates in s⁻¹ over one saddle at one site, by harmonic transition-state theory. Each takes its method's energies, and r²SCAN+rVV10's quantum vibrations of the atoms that the zero-point terms cover, with those under 50 cm⁻¹ raised to that. The spread is that of the methods with dispersion. It isn't the whole error, since tunnelling, other paths, anharmonic motion and the other atoms' entropy are left out. None is given where a barrier is too low for the theory, or from a molecule that the method binds by under 3kT. They haven't been checked against measurements, and aren't rates of growth or etching.", "tables": [{"of": "From the surface before the step over the saddle. The products lie above this saddle, so the whole step can be far slower.", "rates": [{"celsius": 400, "log10_per_second": {"r²SCAN+rVV10": -8.5, "CCSD(T) on a cluster": -9.0, "HSE06-D3(BJ)": -8.1, "rev-vdW-DF2": -6.4, "RPBE": -6.4, "ωB97M-V on a cluster": -8.8}, "spread_in_decades": 2.6}, {"celsius": 600, "log10_per_second": {"r²SCAN+rVV10": -3.2, "CCSD(T) on a cluster": -3.5, "HSE06-D3(BJ)": -2.9, "rev-vdW-DF2": -1.6, "RPBE": -1.6, "ωB97M-V on a cluster": -3.4}, "spread_in_decades": 1.9}, {"celsius": 800, "log10_per_second": {"r²SCAN+rVV10": 0.1, "CCSD(T) on a cluster": -0.2, "HSE06-D3(BJ)": 0.4, "rev-vdW-DF2": 1.5, "RPBE": 1.5, "ωB97M-V on a cluster": 0.0}, "spread_in_decades": 1.7}, {"celsius": 1000, "log10_per_second": {"r²SCAN+rVV10": 2.4, "CCSD(T) on a cluster": 2.2, "HSE06-D3(BJ)": 2.7, "rev-vdW-DF2": 3.5, "RPBE": 3.5, "ωB97M-V on a cluster": 2.3}, "spread_in_decades": 1.3}]}]}, "notes": ["CCSD(T) on a cluster gave no energy for the surface after the step. A closed shell or a doublet on the cluster can't stand for the slab's spin.", "ωB97M-V on a cluster gave no energy for the surface after the step. A closed shell or a doublet on the cluster can't stand for the slab's spin."], "states": {"about": "All of these are r²SCAN+rVV10's, unless a key names another method. An atom's number is its place in the cell, and a bonded neighbour is any atom within about 1.3 times the sum of the covalent radii, which at a saddle can be a mere contact. Energies count from the surface before the step, with any arriving gas far away. An imaginary wavenumber is from DFT's curvature along a direction that the optimiser's model gave, so its size is a lower limit. Stiff vibrations are the harmonic ones above 1300 cm⁻¹, of the atoms around the reacting bonds alone. Bader's charges are left out where their basins were doubtful, and on a slab with covalent bonds between like atoms, where their signs can mislead. Löwdin's are on another scale, and are too positive by the electrons that their orbitals miss, as their mean shows. Atoms' moments are Hirshfeld's. A slab's gap and edges are those of the whole thin slab at its k-points, surface states and underside included, so they aren't the material's own. Those points omit Γ, so they can overstate even the slab's gap, and serve only to compare states. Where a molecule has no bound empty level, its LUMO is a state of its box. The dipole is the whole cell's, and is positive where its positive end is on top.", "in_order": [{"state": "the surface before the step", "is": "a minimum", "energy_eV": 0.0, "lengths_Å": {"Cl160–H159": 3.76, "Si15–H159": 1.49, "Si11–Cl160": 2.08}, "stiff_vibrations_per_cm": [2163, 2167, 2172], "bonded_neighbours_Å": {"Si11": "Cl160 2.08, Si23 2.32, Si27 2.32, Si12 2.40", "Si15": "H159 1.49, Si27 2.33, Si31 2.33, Si16 2.40", "H159": "Si15 1.49", "Cl160": "Si11 2.08"}, "loewdin_charges_e": {"Si11": 0.37, "Si15": 0.16, "H159": -0.04, "Cl160": -0.24, "mean of all atoms": 0.04}, "gap_eV": {"r²SCAN+rVV10": 1.73, "HSE06-D3(BJ)": 2.21}, "band_edges_from_the_vacuum_eV": {"r²SCAN+rVV10": {"highest_filled": -5.24, "lowest_empty": -3.51}, "HSE06-D3(BJ)": {"highest_filled": -5.51, "lowest_empty": -3.3}}, "dipole_e_Å": 0.13}, {"state": "the path's start", "is": "a minimum", "energy_eV": 0.0, "lengths_Å": {"Cl160–H159": 3.76, "Si15–H159": 1.49, "Si11–Cl160": 2.08}}, {"state": "the saddle", "is": "a saddle", "energy_eV": 3.08, "lengths_Å": {"Cl160–H159": 1.29, "Si15–H159": 4.04, "Si11–Cl160": 2.71}, "angles_deg": {"Si15–H159–Cl160": 90, "Si11–Cl160–H159": 93}, "imaginary_wavenumber_per_cm": 161, "stiff_vibrations_per_cm": [2140, 2164, 2840], "bonded_neighbours_Å": {"Si11": "Si27 2.28, Si23 2.29, Si12 2.38, Cl160 2.71", "Si15": "Si27 2.35, Si31 2.36, Si16 2.44", "H159": "Cl160 1.29", "Cl160": "H159 1.29, Si11 2.71"}, "loewdin_charges_e": {"Si11": 0.24, "Si15": -0.21, "H159": 0.29, "Cl160": -0.02, "mean of all atoms": 0.04}, "gap_eV": {"r²SCAN+rVV10": 1.13, "HSE06-D3(BJ)": 1.5}, "dipole_e_Å": 0.34}, {"state": "the path's end", "is": "a minimum", "energy_eV": 3.07, "lengths_Å": {"Cl160–H159": 1.3, "Si15–H159": 4.38, "Si11–Cl160": 2.68}, "stiff_vibrations_per_cm": [2140, 2164, 2762], "bonded_neighbours_Å": {"Si11": "Si27 2.28, Si23 2.29, Si12 2.38, Cl160 2.68", "Si15": "Si27 2.35, Si31 2.37, Si16 2.44", "H159": "Cl160 1.30", "Cl160": "H159 1.30, Si11 2.68"}, "loewdin_charges_e": {"Si11": 0.25, "Si15": -0.21, "H159": 0.28, "Cl160": -0.02, "mean of all atoms": 0.04}, "gap_eV": {"r²SCAN+rVV10": 1.14, "HSE06-D3(BJ)": 1.51}, "dipole_e_Å": 0.33}, {"state": "the surface after the step", "is": "a minimum", "stiff_vibrations_per_cm": [2163, 2165], "bonded_neighbours_Å": {"Si11": "Si27 2.31, Si23 2.31, Si12 2.39", "Si15": "Si27 2.31, Si31 2.31, Si16 2.39"}, "loewdin_charges_e": {"Si11": 0.03, "Si15": 0.03, "mean of all atoms": 0.04}, "moments_muB": {"cell": 0.0, "Si15": -0.57, "Si11": 0.57}, "gap_eV": {"r²SCAN+rVV10": 1.23, "HSE06-D3(BJ)": 1.57}, "band_edges_from_the_vacuum_eV": {"r²SCAN+rVV10": {"highest_filled": -5.13, "lowest_empty": -3.9}, "HSE06-D3(BJ)": {"highest_filled": -5.33, "lowest_empty": -3.76}}, "dipole_e_Å": 0.24}, {"state": "the leaving gas", "is": "a molecule of HCl", "lengths_Å": {"Cl160–H159": 1.28}, "stiff_vibrations_per_cm": [2969], "bonded_neighbours_Å": {"H159": "Cl160 1.28", "Cl160": "H159 1.28"}, "loewdin_charges_e": {"H159": 0.28, "Cl160": -0.19, "mean of all atoms": 0.05}, "homo_lumo_gap_eV": {"r²SCAN+rVV10": 7.77, "HSE06-D3(BJ)": 8.29}}]}, "structures": {"about": "Positions in Å of the reacting groups and the atoms that hold them, with the vacuum along +z. The slab is periodic in its plane, so two bonded atoms may be printed a cell apart. The minima and saddles are r²SCAN+rVV10's.", "the path's start": "Si11 8.13 7.46 15.16; Si12 10.53 7.46 15.20; Si15 8.12 11.18 15.21; Si16 10.52 11.19 15.21; Si23 7.54 5.58 13.93; Si27 7.54 9.33 13.93; Si31 7.55 13.05 13.94; H159 7.54 11.18 16.58; Cl160 7.31 7.46 17.07", "the saddle": "Si11 8.21 7.53 14.79; Si12 10.56 7.47 15.17; Si15 7.97 11.22 15.55; Si16 10.39 11.20 15.25; Si23 7.52 5.54 13.87; Si27 7.52 9.55 13.97; Si31 7.57 12.96 13.99; H159 5.98 7.95 16.84; Cl160 7.10 7.43 17.26", "the path's end": "Si11 8.19 7.53 14.79; Si12 10.55 7.47 15.17; Si15 7.96 11.22 15.56; Si16 10.39 11.20 15.25; Si23 7.52 5.54 13.86; Si27 7.52 9.55 13.97; Si31 7.57 12.95 14.00; H159 5.82 7.58 16.74; Cl160 7.02 7.41 17.20"}, "notes_on_the_results": {"doubts": ["A further relaxation, which began with an unpaired electron on each lone dangling bond, lowered the surface after the step by 0.20 eV in r²SCAN+rVV10, and the values use that form. The way to it wasn't calculated, and any other state with two such bonds may be too high by about as much.", "At the saddle none of the step's own bonds is clearly forming or breaking: each is either well beyond a bond's length or little changed by the unstable mode, in which H159 moves most. So it's either a very loose saddle or that of another motion on the way, such as a group's turning. Values that rest on it are this path's, and a better path may lie lower."]}, "run_times": ["relaxations with the learned potential PET-MAD and D3(BJ) (160 atoms): 27 s on 8 vCPUs (AMD EPYC).", "search for the step's paths with the learned potential PET-MAD and D3(BJ) (160 atoms): 2,633 s on 16 vCPUs (AMD EPYC).", "r²SCAN+rVV10 relaxation in our DFT code, with the learned potential PET-MAD choosing the steps, 6 runs (158 to 160 atoms): 58 to 303 s each on 16 vCPUs (AMD EPYC, Intel Xeon).", "r²SCAN+rVV10 single point in our DFT code, with a search for lower electronic states, 9 runs (158 to 160 atoms): 132 to 450 s each on 16 vCPUs (AMD EPYC, Intel Xeon).", "r²SCAN+rVV10 search for saddles and their ends in our DFT code, with the learned potential PET-MAD choosing the steps (160 atoms): 3,229 s on 16 vCPUs (AMD EPYC).", "r²SCAN+rVV10 relaxation of a molecule in our DFT code, with the learned potential PET-MAD choosing the steps (2 atoms): 34 s on 8 vCPUs (Intel Xeon).", "r²SCAN+rVV10 single point of a molecule in our DFT code, with a search for lower electronic states (2 atoms): 38 s on 8 vCPUs (Intel Xeon).", "rev-vdW-DF2 single point of a molecule in our DFT code, with a search for lower electronic states (2 atoms): 17 s on 8 vCPUs (AMD EPYC).", "RPBE single point of a molecule in our DFT code, with a search for lower electronic states (2 atoms): 8 s on 8 vCPUs (AMD EPYC).", "HSE06-D3(BJ) single point of a molecule in our DFT code, with a search for lower electronic states (2 atoms): 16 s on 8 vCPUs (AMD EPYC).", "rev-vdW-DF2 single point in our DFT code, with a search for lower electronic states (160 atoms): 81 s on 16 vCPUs (Intel Xeon).", "RPBE single point in our DFT code, with a search for lower electronic states (160 atoms): 84 s on 16 vCPUs (AMD EPYC).", "HSE06-D3(BJ) single point in our DFT code, with a search for lower electronic states (160 atoms): 24 s on one H200.", "rev-vdW-DF2 single points on 3 structures in our DFT code, with a search for lower electronic states (160 atoms): 401 s on 16 vCPUs (Intel Xeon).", "RPBE single points on 3 structures in our DFT code, with a search for lower electronic states (160 atoms): 323 s on 16 vCPUs (Intel Xeon).", "HSE06-D3(BJ) single points on 3 structures in our DFT code, with a search for lower electronic states (160 atoms): 2,082 s on 16 vCPUs (AMD EPYC).", "r²SCAN+rVV10 force constants by finite differences in our DFT code, 4 runs (158 to 160 atoms): 991 to 3,053 s each on 16 vCPUs (AMD EPYC, Intel Xeon).", "r²SCAN+rVV10 force constants by finite differences in our DFT code (2 atoms): 32 s on 8 vCPUs (AMD EPYC).", "single points of a molecule or a capped cluster in HSE06-D3(BJ), ωB97M-V, r²SCAN+rVV10, in a triple-zeta basis, in our DFT code, 4 runs (2 to 25 atoms): 7 to 60 s each on 8 vCPUs (AMD EPYC, Intel Xeon).", "CCSD(T) of a molecule or a capped cluster in a triple-zeta basis, with MP2 in a quadruple-zeta one, in our DFT code, 3 runs (25 atoms): 193 to 281 s each on 32 vCPUs (AMD EPYC, Intel Xeon).", "CCSD(T) of a molecule or a capped cluster in a triple-zeta basis, with MP2 in a quadruple-zeta one, in our DFT code (2 atoms): 7 s on 8 vCPUs (AMD EPYC)."]}